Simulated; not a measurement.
{"series": "Permittivity and gap: rock-salt MgO with 2 Be for Mg in 16 formula units, with its cations in a quasi-random order, as a (hkl) film clamped to the lattice of TiN", "what_changes": "the film's plane", "about": "These values are gathered from the members' own records, and the series may have further members that aren't given here. A pair of members is compared in the methods that have both. The methods disagree on it if two put it in opposite orders, each by more than any stated margin, and it's otherwise too close to tell if one is within that margin. Signs are counted likewise. A percentage is null where the mean size is within the margin. Agreement between methods doesn't show that they're right.", "quantities": [{"quantity": "1000 over the static permittivity normal to the film", "methods_and_checks": ["DFT in VASP at 0 K, in small ordered cells, from structures that the learned potential PET-MAD proposed. Each functional has its own relaxations. Of the checks against measurements that bear on such cells, r²SCAN+rVV10 passed 2 and missed 2, as the members' records say. It missed the check of changes with doping and alloying. A doped cell is one arrangement in one shape of cell, either of which can decide the sign of a change. Measured films of about Mg₁₃Be₃O₁₆ have a permittivity of 18 (Lee and others), nearly twice MgO's, which this method misses: r²SCAN+rVV10 gives about 9.6, against MgO's 9.5."], "members": [{"member": "(001)", "note": "By formal charges, its ions' shifts give a polarisation in µC/cm² of 20.1 in r²SCAN+rVV10, 19.3 in PBEsol and 19.1 in the LDA.", "r²SCAN+rVV10": 115.7, "PBEsol": 101.8, "LDA": 110.3}, {"member": "(111)", "note": "By formal charges, its ions' shifts give a polarisation in µC/cm² of 20.6 in r²SCAN+rVV10, 19.5 in PBEsol and 19.5 in the LDA.", "r²SCAN+rVV10": 101.1, "PBEsol": 98.1, "LDA": 102.4}], "agreement": {"margin": 0.8, "all methods": {"on_each_member's_sign": {"agree": 2, "disagree": 0}, "on_each_pair's_order": {"agree": 1, "disagree": 0}}, "PBEsol against r²SCAN+rVV10": {"on_each_member's_sign": {"agree": 2, "disagree": 0}, "on_each_pair's_order": {"agree": 1, "disagree": 0}, "mean_difference": -8.45, "mean_absolute_difference_as_percent_of_the_mean_size": 7.8, "mean_absolute_difference_in_changes_between_members_as_percent_of_their_mean_size": 74.7}, "LDA against r²SCAN+rVV10": {"on_each_member's_sign": {"agree": 2, "disagree": 0}, "on_each_pair's_order": {"agree": 1, "disagree": 0}, "mean_difference": -2.05, "mean_absolute_difference_as_percent_of_the_mean_size": 3.1, "mean_absolute_difference_in_changes_between_members_as_percent_of_their_mean_size": 45.9}}}, {"quantity": "1000 over the mean static permittivity", "methods_and_checks": ["DFT in VASP at 0 K, in small ordered cells, from structures that the learned potential PET-MAD proposed. Each functional has its own relaxations. Of the checks against measurements that bear on such cells, r²SCAN+rVV10 passed 2 and missed 2, as the members' records say. It missed the check of changes with doping and alloying. A doped cell is one arrangement in one shape of cell, either of which can decide the sign of a change. Measured films of about Mg₁₃Be₃O₁₆ have a permittivity of 18 (Lee and others), nearly twice MgO's, which this method misses: r²SCAN+rVV10 gives about 9.6, against MgO's 9.5."], "members": [{"member": "(001)", "note": "By formal charges, its ions' shifts give a polarisation in µC/cm² of 20.1 in r²SCAN+rVV10, 19.3 in PBEsol and 19.1 in the LDA.", "r²SCAN+rVV10": 98.6, "PBEsol": 96.0, "LDA": 99.8}, {"member": "(111)", "note": "By formal charges, its ions' shifts give a polarisation in µC/cm² of 20.6 in r²SCAN+rVV10, 19.5 in PBEsol and 19.5 in the LDA.", "r²SCAN+rVV10": 99.1, "PBEsol": 95.9, "LDA": 100.0}], "agreement": {"margin": 0.8, "all methods": {"on_each_member's_sign": {"agree": 2, "disagree": 0}, "on_each_pair's_order": {"agree": 0, "disagree": 0, "too_close_to_tell": 1}}, "PBEsol against r²SCAN+rVV10": {"on_each_member's_sign": {"agree": 2, "disagree": 0}, "on_each_pair's_order": {"agree": 0, "disagree": 0, "too_close_to_tell": 1}, "mean_difference": -2.9, "mean_absolute_difference_as_percent_of_the_mean_size": 2.9, "mean_absolute_difference_in_changes_between_members_as_percent_of_their_mean_size": null}, "LDA against r²SCAN+rVV10": {"on_each_member's_sign": {"agree": 2, "disagree": 0}, "on_each_pair's_order": {"agree": 0, "disagree": 0, "too_close_to_tell": 1}, "mean_difference": 1.05, "mean_absolute_difference_as_percent_of_the_mean_size": 1.1, "mean_absolute_difference_in_changes_between_members_as_percent_of_their_mean_size": null}}}, {"quantity": "the permittivity between fields of ±1 MV/cm normal to the film", "methods_and_checks": ["DFT in VASP at 0 K, in small ordered cells, from structures that the learned potential PET-MAD proposed. Each functional has its own relaxations. For such cells it has no check against measurements. A doped cell is one arrangement in one shape of cell, either of which can decide the sign of a change."], "members": [{"member": "(001)", "r²SCAN+rVV10": 8.63, "PBEsol": 9.83, "LDA": 9.05}, {"member": "(111)", "r²SCAN+rVV10": 9.89, "PBEsol": 10.2, "LDA": 9.77}], "agreement": {"margin": 0.3, "all methods": {"on_each_member's_sign": {"agree": 2, "disagree": 0}, "on_each_pair's_order": {"agree": 1, "disagree": 0}}, "PBEsol against r²SCAN+rVV10": {"on_each_member's_sign": {"agree": 2, "disagree": 0}, "on_each_pair's_order": {"agree": 1, "disagree": 0}, "mean_difference": 0.755, "mean_absolute_difference_as_percent_of_the_mean_size": 8.2, "mean_absolute_difference_in_changes_between_members_as_percent_of_their_mean_size": 70.6}, "LDA against r²SCAN+rVV10": {"on_each_member's_sign": {"agree": 2, "disagree": 0}, "on_each_pair's_order": {"agree": 1, "disagree": 0}, "mean_difference": 0.15, "mean_absolute_difference_as_percent_of_the_mean_size": 2.9, "mean_absolute_difference_in_changes_between_members_as_percent_of_their_mean_size": 42.9}}}, {"quantity": "the gap, in eV", "methods_and_checks": ["DFT in VASP at 0 K, in small ordered cells, from structures that the learned potential PET-MAD proposed. Each functional has its own relaxations, but for the hybrids and any G₀W₀, which are on the r²SCAN+rVV10 structures. Of the checks against measurements that bear on such cells, HSE06 passed 1 and missed none, as the members' records say. A doped cell is one arrangement in one shape of cell, either of which can decide the sign of a change."], "members": [{"member": "(001)", "r²SCAN+rVV10": 5.34, "PBEsol": 4.42, "LDA": 4.74, "HSE06": 6.27, "dielectric-dependent hybrid": 7.65}, {"member": "(111)", "r²SCAN+rVV10": 5.26, "PBEsol": 4.41, "LDA": 4.7, "HSE06": 6.2, "dielectric-dependent hybrid": 7.58}], "agreement": {"margin": 0.02, "all methods": {"on_each_member's_sign": {"agree": 2, "disagree": 0}, "on_each_pair's_order": {"agree": 0, "disagree": 0, "too_close_to_tell": 1}}, "PBEsol against r²SCAN+rVV10": {"on_each_member's_sign": {"agree": 2, "disagree": 0}, "on_each_pair's_order": {"agree": 0, "disagree": 0, "too_close_to_tell": 1}, "mean_difference": -0.885, "mean_absolute_difference_as_percent_of_the_mean_size": 16.7, "mean_absolute_difference_in_changes_between_members_as_percent_of_their_mean_size": 87.5}, "LDA against r²SCAN+rVV10": {"on_each_member's_sign": {"agree": 2, "disagree": 0}, "on_each_pair's_order": {"agree": 1, "disagree": 0}, "mean_difference": -0.58, "mean_absolute_difference_as_percent_of_the_mean_size": 10.9, "mean_absolute_difference_in_changes_between_members_as_percent_of_their_mean_size": 50.0}, "HSE06 against r²SCAN+rVV10": {"on_each_member's_sign": {"agree": 2, "disagree": 0}, "on_each_pair's_order": {"agree": 1, "disagree": 0}, "mean_difference": 0.935, "mean_absolute_difference_as_percent_of_the_mean_size": 17.6, "mean_absolute_difference_in_changes_between_members_as_percent_of_their_mean_size": 12.5}, "dielectric-dependent hybrid against r²SCAN+rVV10": {"on_each_member's_sign": {"agree": 2, "disagree": 0}, "on_each_pair's_order": {"agree": 1, "disagree": 0}, "mean_difference": 2.32, "mean_absolute_difference_as_percent_of_the_mean_size": 43.7, "mean_absolute_difference_in_changes_between_members_as_percent_of_their_mean_size": 12.5}}}]}